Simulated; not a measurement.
{"title": "On ZnF₂(101), one Zn atom takes 1 acac in exchange for the surface's halide", "sort": "ligand exchange", "process": "A model of a step in thermal atomic layer etching. Materials and reagents are varied systematically, so this pair needn't be a known or workable etch.", "surface": "ZnF₂(101). The reacting atom is one of the top Zn atoms, chosen for its low coordination. It starts with 5 F as neighbours, of which no F is terminal.", "notation": "Each energy is that of its equation's right side less the left, so it's negative where energy is released. What isn't in square brackets is a gas. acac is acetylacetonate.", "series": [{"series": "On fluorides and fluorinated surfaces, a metal atom takes 1 acac in exchange for the surface's halide", "what_changes": "the surface", "here": "ZnF₂(101)"}, {"series": "On surfaces of ZnF₂, a metal atom takes 1 acac in exchange for the surface's halide", "what_changes": "the face or the site", "here": "ZnF₂(101)"}, {"series": "On ZnF₂(101), one Zn atom takes 1 of an anionic ligand in exchange for the surface's halide", "what_changes": "the ligand", "here": "acac"}, {"series": "On ZnF₂(101), one Zn atom takes one acac after another", "what_changes": "their number", "here": 1}], "method": {"slab": "The slab was cut from the crystal, at r²SCAN+rVV10's lattice, as a stoichiometric and nonpolar one whose ending the learned potential PET-MAD chose. Both its sides were relaxed in r²SCAN+rVV10 before its lowest atoms were held. For this record DFT relaxed all but the 20 held atoms of the slab's 120 (Zn₄₀F₈₀), in a periodic cell of 10.92 by 12.18 Å at 98° (1.32 nm²) that is 30 Å high.", "dft": "Plane-wave PAW DFT in our DFT code, with a cutoff of 570 eV (around which the plane waves fade out), the Γ point alone, Gaussian smearing of 0.02 eV and a dipole correction. Each gas is one molecule in a box, at the same cutoff. Structures were converged on r²SCAN+rVV10's own forces, to 0.03 eV/Å unless a doubt says otherwise, by our optimiser, in which a learned potential only chooses the next point. Each energy is then a single point with a search for lower electronic states, magnetic ones included. The values in HSE06-D3(BJ), rev-vdW-DF2, RPBE and ωB97M-V are such single points on r²SCAN+rVV10's structures, and not those methods' own minima or saddles. RPBE has no dispersion term, so can put a state that dispersion binds, as it does a large adsorbed molecule, far too high.", "search": "Each changed surface was searched with the potential PET-MAD-S 1.6, learned from r²SCAN without spin, with D3(BJ) added, in 144 to 480 relaxations from random starts, short hot dynamics, ligands placed anew and hops of anions. Only forms in which every ligand is whole and bonded to the reacting atom, and no other metal atom has moved by over 1.6 Å, were counted. Those counts include a deeper search, from new starts and with more moves of anions, for the surface without its Zn atom and 2 F. The vacancy was also searched without the limit on moves, which gained 0.1 eV at most. Molecules' shapes and spins were searched with the learned potential OrbMol-v2. DFT relaxed the lowest one or few of each, and its own lowest is given. A lower form may exist.", "crystal": "The bulk crystal is ZnF₂ in the space group P4_2/mnm, relaxed in r²SCAN+rVV10, with a 5×5×7 mesh of k-points."}, "known_errors": ["This sort missed our check against the temperatures at which chlorosilanes and TiCl₄ begin to etch fluoride powders, which tests only an order. Over 17 cases, the energy of an atom's whole removal from one flat face in r²SCAN+rVV10 put 28 of 38 like pairs (74%) in the measured order, where the mark was 75% and chance gives 50%. Those cases rest on seven slabs, and no other ligand or sort of surface was tested.", "A search with twice the effort and another seed led DFT to a form of one of the changed surfaces over 0.1 eV lower in 11 of 46 repeated cases (by up to 1.33 eV). Those repeats were made without any deeper search. On halides, slabs with 1.5 to 2.1 times the atoms changed 12 cases' energies by 0.076 eV on average (2.1% of their mean size), and by at most 0.22. VASP, on the same structures and where it found the same total moments, changed 26 cases' energies by 0.035 eV on average (1.3% of their mean size), and by at most 0.18. A finer k-mesh changed 24 cases' energies by 0.007 eV on average (0.2% of their mean size), and by at most 0.08.", "With two or more ligands on the atom, one search alone can miss a far lower form. ", "Molecules and crystals passed our check of the changes between like cases, against measured or tabulated enthalpies, which include the vibrations that these energies lack. r²SCAN+rVV10's mean errors, with their shares of the enthalpies' mean size, were 0.17 eV (5%) for 19 sublimations of halides, 0.10 eV (9%) for 13 gaseous dimers and adducts, 0.31 eV (33%) for 9 gas reactions that each exchange two to four F for Cl (half of it from InF₃ alone) and 0.33 eV (35%) for 4 reactions that form gaseous acetylacetonates. In the first two groups its values mostly lie above the enthalpies. On r²SCAN+rVV10's structures the four shares were 4, 8, 50 and 52% in HSE06-D3(BJ); 11, 10, 39 and 46% in rev-vdW-DF2; 43, 42, 41 and 53% in RPBE; 4, 5, 35 and 24% in ωB97M-V.", "Energies are electronic ones, extrapolated to no smearing, with no zero-point, thermal or entropy terms and no spin–orbit coupling. They hold for this slab and coverage, and the slab's size wasn't varied for this case.", "These are differences between minima. No barrier was calculated, nor any decomposition of the ligands, and each gas is the one written molecule, though some would condense or form larger ones."], "values": [{"quantity": "energy to take up the last ligand from its acid", "definition": "[the starting surface] + Hacac → [the surface with 1 acac on its Zn atom and 1 F fewer] + HF", "eV": {"r²SCAN+rVV10": -0.51, "HSE06-D3(BJ)": -0.48, "rev-vdW-DF2": -0.38, "RPBE": 0.29, "ωB97M-V": -0.51}, "agreement": "The 4 methods with dispersion agree on the sign, and span 0.13 eV, or 25% of r²SCAN+rVV10's value. RPBE, without dispersion, has the opposite sign to r²SCAN+rVV10."}, {"quantity": "energy for the atom to leave with its ligands", "definition": "[the surface with 1 acac on its Zn atom and 1 F fewer] → [the surface without its Zn atom and 2 F] + ZnF(acac)", "eV": {"r²SCAN+rVV10": 3.69, "HSE06-D3(BJ)": 3.41, "rev-vdW-DF2": 2.99, "RPBE": 1.5, "ωB97M-V": 3.53}, "agreement": "The 4 methods with dispersion agree on the sign, and span 0.70 eV, or 19% of r²SCAN+rVV10's value. RPBE, without dispersion, has the same sign as r²SCAN+rVV10."}, {"quantity": "energy for the atom to leave as its plain halide", "definition": "[the starting surface] → [the surface without its Zn atom and 2 F] + ZnF₂", "eV": {"r²SCAN+rVV10": 3.72, "HSE06-D3(BJ)": 3.49, "rev-vdW-DF2": 2.99, "RPBE": 2.06, "ωB97M-V": 3.61}, "agreement": "The 4 methods with dispersion agree on the sign, and span 0.73 eV, or 20% of r²SCAN+rVV10's value. RPBE, without dispersion, has the same sign as r²SCAN+rVV10."}, {"quantity": "energy of the whole removal from this site", "definition": "[the starting surface] + Hacac → [the surface without its Zn atom and 2 F] + ZnF(acac) + HF", "eV": {"r²SCAN+rVV10": 3.18, "HSE06-D3(BJ)": 2.93, "rev-vdW-DF2": 2.61, "RPBE": 1.79, "ωB97M-V": 3.02}, "agreement": "The 4 methods with dispersion agree on the sign, and span 0.57 eV, or 18% of r²SCAN+rVV10's value. RPBE, without dispersion, has the same sign as r²SCAN+rVV10."}, {"quantity": "energy of the whole removal from the bulk crystal", "definition": "[one Zn atom's share of the bulk crystal] + Hacac → ZnF(acac) + HF", "eV": {"r²SCAN+rVV10": 2.31, "HSE06-D3(BJ)": 2.02, "rev-vdW-DF2": 1.78, "RPBE": 1.0, "ωB97M-V": 2.14}, "agreement": "The 4 methods with dispersion agree on the sign, and span 0.53 eV, or 23% of r²SCAN+rVV10's value. RPBE, without dispersion, has the same sign as r²SCAN+rVV10."}, {"quantity": "energy to take up the last ligand from another reagent", "definition": "[the starting surface] + Sn(acac)₂ → [the surface with 1 acac on its Zn atom and 1 F fewer] + SnF(acac)", "eV": {"r²SCAN+rVV10": -0.74, "HSE06-D3(BJ)": -0.71, "rev-vdW-DF2": -0.64, "RPBE": -0.28, "ωB97M-V": -0.66}, "agreement": "The 4 methods with dispersion agree on the sign, and span 0.10 eV, or 14% of r²SCAN+rVV10's value. RPBE, without dispersion, has the same sign as r²SCAN+rVV10."}, {"quantity": "energy of the whole removal from this site by that reagent", "definition": "[the starting surface] + Sn(acac)₂ → [the surface without its Zn atom and 2 F] + ZnF(acac) + SnF(acac)", "eV": {"r²SCAN+rVV10": 2.95, "HSE06-D3(BJ)": 2.7, "rev-vdW-DF2": 2.35, "RPBE": 1.22, "ωB97M-V": 2.87}, "agreement": "The 4 methods with dispersion agree on the sign, and span 0.60 eV, or 20% of r²SCAN+rVV10's value. RPBE, without dispersion, has the same sign as r²SCAN+rVV10."}], "states": {"about": "All of these are r²SCAN+rVV10's, unless a key names another method. An atom's number is its place in the cell, and a bonded neighbour is any atom within about 1.3 times the sum of the covalent radii. A slab's gap and edges are those of the whole thin slab at its k-points, surface states and underside included, so they aren't the material's own. Where a molecule has no bound empty level, its LUMO is a state of its box. The dipole is the whole cell's, and is positive where its positive end is on top. Numbers differ from state to state. Positions are those of the reacting atom, its ligands and their bonded neighbours, or of the atoms around a vacancy, with the vacuum along +z.", "each": [{"state": "the starting surface", "formula": "Zn₄₀F₈₀", "bonded_neighbours_Å": {"Zn30": "F107 1.92, F105 1.93, F61 2.00, F55 2.03, F82 2.12"}, "bonds_that_tie_it_to_the_surface_Å": {"Zn30": [1.92, 1.93, 2.0, 2.03, 2.12]}, "bader_charges_e": {"Zn30": 1.52}, "gap_eV": {"r²SCAN+rVV10": 3.96, "HSE06-D3(BJ)": 5.72}, "band_edges_from_the_vacuum_eV": {"r²SCAN+rVV10": {"highest_filled": -8.14, "lowest_empty": -4.18}, "HSE06-D3(BJ)": {"highest_filled": -9.4, "lowest_empty": -3.68}}, "dipole_e_Å": 0.01, "positions_Å": "Zn30 4.61 1.11 14.45; F55 6.53 1.00 13.81; F61 3.90 0.89 12.59; F82 4.63 3.14 13.81; F105 2.89 1.53 15.23; F107 4.75 -0.63 15.23"}, {"state": "the surface with 1 acac on its Zn atom and 1 F fewer", "formula": "Zn₄₀C₅H₇O₂F₇₉", "other_starts_relaxed_by_dft_lie_higher_by_eV": [0.0, 0.26, 0.26], "bonded_neighbours_Å": {"Zn30": "O120 1.95, O126 2.10, F104 2.01, F61 2.05, F106 2.11, F82 2.18"}, "bonds_that_tie_it_to_the_surface_Å": {"Zn30": [2.01, 2.05, 2.11, 2.18]}, "ligands'_bonds_to_metal_atoms_Å": ["acac: O120–Zn30 1.95, O126–Zn30 2.10, O126–Zn34 1.99"], "rise_from_its_starting_place_Å": 0.2, "bader_charges_e": {"Zn30": 1.5, "O120": -1.21, "O126": -1.23, "sum over the ligands": -0.62}, "gap_eV": {"r²SCAN+rVV10": 2.89, "HSE06-D3(BJ)": 3.86}, "band_edges_from_the_vacuum_eV": {"r²SCAN+rVV10": {"highest_filled": -6.15, "lowest_empty": -3.25}, "HSE06-D3(BJ)": {"highest_filled": -6.62, "lowest_empty": -2.76}}, "dipole_e_Å": 0.65, "positions_Å": "Zn30 4.63 1.19 14.65; Zn34 4.27 -2.39 14.43; F61 3.92 0.89 12.75; F82 4.62 3.20 13.81; F104 2.72 1.44 15.23; F106 6.54 0.90 13.78; O120 5.38 1.88 16.30; C121 5.11 1.42 17.45; C122 5.41 2.33 18.60; C123 4.54 0.15 17.70; C124 4.26 -0.83 16.78; C125 3.66 -2.13 17.21; O126 4.51 -0.73 15.50; H127 6.30 2.92 18.38; H128 4.57 3.02 18.72; H129 5.54 1.79 19.54; H130 4.32 -0.08 18.73; H131 3.36 -2.12 18.26; H132 2.77 -2.35 16.61; H133 4.39 -2.93 17.06"}, {"state": "Hacac", "formula": "C₅H₈O₂", "bonded_neighbours_Å": {"H1": "O8 1.03"}, "bader_charges_e": {"H1": 0.65, "O8": -1.2}}, {"state": "HF", "formula": "HF", "bonded_neighbours_Å": {"H1": "F2 0.92"}, "bader_charges_e": {"H1": 0.72, "F2": -0.72}}, {"state": "the surface without its Zn atom and 2 F", "formula": "Zn₃₉F₇₈", "other_starts_relaxed_by_dft_lie_higher_by_eV": [0.2, 0.35], "bonded_neighbours_Å": {"F60": "Zn31 1.90, Zn28 1.94", "F81": "Zn22 1.90, Zn28 1.96", "F54": "Zn8 1.91, Zn6 2.00", "F104": "Zn33 1.97, Zn39 2.03, Zn31 2.29", "Zn31": "F60 1.90, F95 2.02, F59 2.02, F96 2.03, F94 2.06, F104 2.29", "Zn33": "F105 1.86, F97 1.90, F96 1.95, F104 1.97", "Zn29": "F102 1.90, F90 1.92, F89 1.98, F88 2.08, F99 2.19", "Zn39": "F106 1.91, F103 1.95, F67 1.98, F104 2.03, F90 2.12"}, "gap_eV": {"r²SCAN+rVV10": 3.9, "HSE06-D3(BJ)": 5.65}, "dipole_e_Å": 0.29, "positions_Å": "Zn29 0.64 2.45 14.36; Zn31 3.29 -0.78 11.95; Zn33 4.22 -2.62 14.30; Zn39 0.67 -1.41 14.46; F54 7.04 1.15 13.98; F60 3.85 0.88 12.68; F81 4.53 3.41 13.82; F104 2.66 -1.46 14.05"}, {"state": "ZnF(acac)", "formula": "ZnC₅H₇O₂F", "bonded_neighbours_Å": {"Zn1": "F2 1.76, O3 1.90, O9 1.90"}, "bader_charges_e": {"Zn1": 1.37, "F2": -0.73, "O3": -1.22, "O9": -1.22}, "homo_lumo_gap_eV": {"r²SCAN+rVV10": 3.91, "HSE06-D3(BJ)": 4.74}, "positions_Å": "Zn1 10.63 10.22 7.35; F2 11.69 10.92 6.13; O3 8.87 10.70 7.89; C4 8.24 10.07 8.80; C5 6.87 10.59 9.09; C6 8.73 8.97 9.52; C7 9.99 8.38 9.37; C8 10.38 7.21 10.22; O9 10.89 8.76 8.54; H10 6.28 10.56 8.17; H11 6.94 11.63 9.39; H12 6.36 10.02 9.87; H13 8.08 8.54 10.27; H14 10.63 6.37 9.57; H15 9.59 6.92 10.91; H16 11.28 7.46 10.78"}, {"state": "ZnF₂", "formula": "ZnF₂", "bonded_neighbours_Å": {"Zn1": "F3 1.71, F2 1.71"}, "bader_charges_e": {"Zn1": 1.36, "F3": -0.68}}, {"state": "Sn(acac)₂", "formula": "SnC₁₀H₁₄O₄", "bonded_neighbours_Å": {"Sn1": "O8 2.15, O22 2.15, O2 2.26, O16 2.26"}, "bader_charges_e": {"Sn1": 1.45, "O22": -1.25}}, {"state": "SnF(acac)", "formula": "SnC₅H₇O₂F", "bonded_neighbours_Å": {"Sn1": "F2 1.96, O9 2.13, O3 2.13"}, "bader_charges_e": {"Sn1": 1.44, "F2": -0.76, "O9": -1.25}}]}, "run_times": ["r²SCAN+rVV10 relaxation in our DFT code, with the learned potential PET-MAD choosing the steps, 11 runs (117 to 133 atoms): 41 to 188 s each on 16 vCPUs (AMD EPYC, Intel Xeon).", "r²SCAN+rVV10 single point in our DFT code, with a search for lower electronic states, 11 runs (117 to 133 atoms): 66 to 272 s each on 16 vCPUs (AMD EPYC, AMD EPYC 9755, Intel Xeon).", "search for low forms with the learned potential PET-MAD and D3(BJ), 6 runs (117 to 133 atoms): 1,303 to 4,022 s each on 16 vCPUs (AMD EPYC, Intel Xeon).", "rev-vdW-DF2 single point in our DFT code, with a search for lower electronic states, 4 runs (117 to 133 atoms): 72 to 154 s each on 16 vCPUs (AMD EPYC 9755, Intel Xeon).", "RPBE single point in our DFT code, with a search for lower electronic states, 4 runs (117 to 133 atoms): 30 to 170 s each on 16 vCPUs (AMD EPYC, Intel Xeon).", "HSE06-D3(BJ) single point in our DFT code, with a search for lower electronic states, 4 runs (117 to 133 atoms): 14 to 22 s each on one H100.", "ωB97M-V single point in our DFT code, with a search for lower electronic states, 4 runs (117 to 133 atoms): 27 to 38 s each on one H100.", "search for a molecule's low forms with the learned potential OrbMol-v2, 6 runs (2 to 29 atoms): 10 to 932 s each on 8 vCPUs (AMD EPYC).", "r²SCAN+rVV10 relaxation of a molecule in our DFT code, with the learned potential OrbMol-v2 choosing the steps, 6 runs (2 to 29 atoms): 12 to 823 s each on 16 vCPUs (AMD EPYC).", "r²SCAN+rVV10 single point of a molecule in our DFT code, with a search for lower electronic states, 4 runs (2 to 16 atoms): 30 to 53 s each on 8 vCPUs (AMD EPYC).", "rev-vdW-DF2 single point of a molecule in our DFT code, with a search for lower electronic states, 4 runs (2 to 16 atoms): 16 to 34 s each on 8 vCPUs (AMD EPYC).", "RPBE single point of a molecule in our DFT code, with a search for lower electronic states, 4 runs (2 to 16 atoms): 9 to 20 s each on 8 vCPUs (AMD EPYC).", "HSE06-D3(BJ) single point of a molecule in our DFT code, with a search for lower electronic states, 4 runs (15 to 29 atoms): 13 to 19 s each on one H200.", "ωB97M-V single point of a molecule in our DFT code, with a search for lower electronic states, 4 runs (15 to 29 atoms): 20 to 29 s each on one H200.", "HSE06-D3(BJ) single point of a molecule in our DFT code, with a search for lower electronic states, 2 runs (2 to 3 atoms): 19 to 22 s each on 8 vCPUs (AMD EPYC).", "ωB97M-V single point of a molecule in our DFT code, with a search for lower electronic states, 2 runs (2 to 3 atoms): 60 to 66 s each on 8 vCPUs (AMD EPYC).", "r²SCAN+rVV10 single point of a molecule in our DFT code, with a search for lower electronic states, 2 runs (16 to 29 atoms): 31 to 47 s each on 16 vCPUs (AMD EPYC).", "rev-vdW-DF2 single point of a molecule in our DFT code, with a search for lower electronic states, 2 runs (16 to 29 atoms): 24 to 32 s each on 16 vCPUs (AMD EPYC).", "RPBE single point of a molecule in our DFT code, with a search for lower electronic states, 2 runs (16 to 29 atoms): 16 to 17 s each on 16 vCPUs (AMD EPYC).", "r²SCAN+rVV10 single point of the bulk crystal in our DFT code, with a search for lower electronic states (6 atoms): 3 s on 16 vCPUs (AMD EPYC).", "rev-vdW-DF2 single point of the bulk crystal in our DFT code, with a search for lower electronic states (6 atoms): 4 s on 16 vCPUs (AMD EPYC).", "RPBE single point of the bulk crystal in our DFT code, with a search for lower electronic states (6 atoms): 3 s on 16 vCPUs (AMD EPYC).", "HSE06-D3(BJ) single point of the bulk crystal in our DFT code, with a search for lower electronic states (6 atoms): 47 s on 16 vCPUs (AMD EPYC).", "ωB97M-V single point of the bulk crystal in our DFT code, with a search for lower electronic states (6 atoms): 15 s on one H200."]}